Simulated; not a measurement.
{"formula": "Cs2Rb3F5", "space_group": "C2/m", "property": "spin–orbit splittings at the band edges", "method": {"name": "r²SCAN with spin–orbit coupling", "program": "dft", "known_error": "In our tests on 11 semiconductors with no atom heavier than tellurium, r²SCAN's split-off energies were typically 5% under the measured ones (in Carrier and Wei, arXiv:cond-mat/0403409), while its gaps are usually too narrow, and its spin splittings have had only one test against measurement (Sakano et al., arXiv:1205.3005)."}, "notes": ["The bands, and so the gap, were made self-consistent with spin–orbit coupling, with no atom moved.", "The crystal has an inversion, which with time reversal keeps every level twofold, so no band's spins are split.", "Coordinates of k are in the reciprocal axes of the conventional cell.", "The remaining notes are on the crystal's structure and ground state.", "The gap of a halide in r²SCAN is typically 25 to 35% too narrow, by our tests."], "values": {"r²SCAN_gap_without_the_coupling_eV": 5.97, "r²SCAN_gap_with_the_coupling_eV": 5.95, "valence_top_at": "zone-boundary point k = (1, 0, 0)", "conduction_bottom_at": "Γ", "valence_spin_splitting_meV": 0, "valence_spin_splitting_coefficient_α_eV_Å": 0, "conduction_spin_splitting_meV": 0, "conduction_spin_splitting_coefficient_α_eV_Å": 0}, "structure": {"cell": {"a": 14.486, "b": 4.036, "c": 10.413, "beta": 126.01}, "sites": [["Cs", "4i", 0.1748, 0, 0.7718], ["Rb", "2a", 0, 0, 0], ["Rb", "4i", 0.387, 0, 0.6249], ["F", "2d", 0, 0.5, 0.5], ["F", "4i", 0.2027, 0, 0.3071], ["F", "4i", 0.4056, 0, 0.0854]], "relaxed_in": "r²SCAN", "starting_structure": "a calculated one from the Alexandria database"}, "ground_state": {"method": "r²SCAN", "program": "dft", "energy_above_hull_meV_per_atom": 34, "magnetic_order": "none"}, "notes_on_the_results": {"notes": ["Without the coupling, the valence edge at the zone-boundary point k = (1, 0, 0) has three levels within 109 meV. With it, the second pair of levels there lies 74 meV lower than the first, and the third 148 meV lower. The closest fit to one threefold level has a split-off energy of 84 meV. That doesn't count as a value, since without the coupling another level lies only 86 meV beyond them, and may be among those pairs.", "Without the coupling, the conduction edge isn't a threefold level that lies clear of the other bands, so it gets no split-off energy."]}, "run_times": {"this_property": ["r²SCAN+SOC single point with band energies (10 atoms, 40 k-points, with a search for the band edges over many further k-points): 11 s on 16 vCPUs (Intel Xeon)."]}}